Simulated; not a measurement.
{"formula": "K2MgWO2(PO4)2", "space_group": "P1", "property": "electric field gradients and quadrupole couplings", "method": {"name": "r²SCAN", "program": "dft", "known_error": "In our tests on 74 crystals, 83 quadrupole couplings of various elements lay typically 10% from the measured ones, and within 25% four times in five, though small ones can be far off."}, "notes": ["The gradients are for atoms at rest. Vzz is the tensor's principal value of largest size. A coupling is the size of eQVzz/h, for the isotope's tabulated quadrupole moment Q (Stone, IAEA, INDC(NDS)-0833, 2021). A site's number counts its element's sites in the structure's order.", "Spin–orbit coupling is left out, which can move the gradients at and beside W. In our tests it moved some heavy elements' by next to nothing, and Bi's in Bi₂Se₃ by over half.", "We haven't compared a gradient at W1, W2, W3 and W4 with measurement, so the known error doesn't cover it.", "The remaining notes are on the crystal's structure and ground state.", "In a wide-gap oxide of Ti, V, Nb, Ta, Mo or W, the gap in r²SCAN is typically 0 to 15% below the measured edge of absorption, by our tests."], "caution": "Some of these results are doubtful; see the notes after them.", "structure": {"cell": {"a": 9.152, "b": 9.182, "c": 10.764, "alpha": 90.35, "beta": 90.55, "gamma": 90.19}, "sites": [["K", "1a", 0, 0, 0], ["K", "1a", 0.014, 0.6138, 0.6359], ["K", "1a", 0.2738, 0.7441, 0.8988], ["K", "1a", 0.2711, 0.2755, 0.4077], ["K", "1a", 0.519, 0.4624, 0.157], ["K", "1a", 0.5288, 0.0147, 0.5202], ["K", "1a", 0.669, 0.2686, 0.8232], ["K", "1a", 0.8562, 0.7725, 0.2889], ["Mg", "1a", 0.1669, 0.1115, 0.7029], ["Mg", "1a", 0.3613, 0.6248, 0.4484], ["Mg", "1a", 0.6549, 0.8966, 0.9659], ["Mg", "1a", 0.8747, 0.3944, 0.1943], ["W", "1a", 0.1286, 0.3696, 0.9464], ["W", "1a", 0.3904, 0.8797, 0.2055], ["W", "1a", 0.6168, 0.664, 0.6978], ["W", "1a", 0.9031, 0.1649, 0.4617], ["P", "1a", 0.1748, 0.9285, 0.4483], ["P", "1a", 0.1835, 0.5855, 0.1874], ["P", "1a", 0.3384, 0.4277, 0.6953], ["P", "1a", 0.3494, 0.0902, 0.9611], ["P", "1a", 0.686, 0.4558, 0.4482], ["P", "1a", 0.6868, 0.0846, 0.2206], ["P", "1a", 0.8354, 0.5824, 0.9412], ["P", "1a", 0.8432, 0.9538, 0.7126], ["O", "1a", 0.0075, 0.9417, 0.7228], ["O", "1a", 0.0107, 0.98, 0.434], ["O", "1a", 0.0215, 0.5664, 0.2014], ["O", "1a", 0.0232, 0.303, 0.0688], ["O", "1a", 0.0346, 0.223, 0.571], ["O", "1a", 0.0656, 0.2487, 0.8307], ["O", "1a", 0.1771, 0.7646, 0.4584], ["O", "1a", 0.2189, 0.7534, 0.1693], ["O", "1a", 0.2402, 0.5156, 0.0642], ["O", "1a", 0.2477, 0.0088, 0.5557], ["O", "1a", 0.2502, 0.9833, 0.3275], ["O", "1a", 0.2512, 0.4788, 0.8108], ["O", "1a", 0.2664, 0.0252, 0.8514], ["O", "1a", 0.2744, 0.5025, 0.582], ["O", "1a", 0.2745, 0.5273, 0.2941], ["O", "1a", 0.2874, 0.0156, 0.0796], ["O", "1a", 0.3079, 0.2564, 0.9768], ["O", "1a", 0.3439, 0.2639, 0.6833], ["O", "1a", 0.4558, 0.7712, 0.3282], ["O", "1a", 0.4917, 0.7263, 0.5853], ["O", "1a", 0.4988, 0.8068, 0.0856], ["O", "1a", 0.4994, 0.4865, 0.7222], ["O", "1a", 0.5129, 0.0762, 0.9536], ["O", "1a", 0.5185, 0.0476, 0.2391], ["O", "1a", 0.5219, 0.4535, 0.4306], ["O", "1a", 0.5587, 0.7658, 0.8271], ["O", "1a", 0.704, 0.2431, 0.19], ["O", "1a", 0.7328, 0.5528, 0.5607], ["O", "1a", 0.7407, 0.2986, 0.4884], ["O", "1a", 0.7497, 0.981, 0.1246], ["O", "1a", 0.7529, 0.047, 0.3508], ["O", "1a", 0.7628, 0.5508, 0.8118], ["O", "1a", 0.766, 0.5025, 0.3323], ["O", "1a", 0.7731, 0.4798, 0.0371], ["O", "1a", 0.7718, -0.0004, 0.8332], ["O", "1a", 0.7781, 0.8013, 0.6688], ["O", "1a", 0.794, 0.0587, 0.6078], ["O", "1a", 0.8274, 0.7418, 0.9754], ["O", "1a", 0.9668, 0.2612, 0.333], ["O", "1a", 1.0009, 0.5387, 0.9156]], "relaxed_in": "r²SCAN", "starting_structure": "a measured one from the Crystallography Open Database"}, "values": {"sites": {"K1": {"Vzz_1e21_V_per_m2": -2.52, "asymmetry": 0.78, "isotope": "39K", "quadrupole_coupling_size_MHz": 3.67, "highest_NQR_line_MHz": 2.01}, "K2": {"Vzz_1e21_V_per_m2": -3.28, "asymmetry": 0.55, "isotope": "39K", "quadrupole_coupling_size_MHz": 4.79, "highest_NQR_line_MHz": 2.51}, "K3": {"Vzz_1e21_V_per_m2": -3.79, "asymmetry": 0.16, "isotope": "39K", "quadrupole_coupling_size_MHz": 5.52, "highest_NQR_line_MHz": 2.77}, "K4": {"Vzz_1e21_V_per_m2": -2.43, "asymmetry": 0.72, "isotope": "39K", "quadrupole_coupling_size_MHz": 3.55, "highest_NQR_line_MHz": 1.92}, "K5": {"Vzz_1e21_V_per_m2": -3.31, "asymmetry": 0.61, "isotope": "39K", "quadrupole_coupling_size_MHz": 4.83, "highest_NQR_line_MHz": 2.56}, "K6": {"Vzz_1e21_V_per_m2": -4.26, "asymmetry": 0.12, "isotope": "39K", "quadrupole_coupling_size_MHz": 6.21, "highest_NQR_line_MHz": 3.11}, "K7": {"Vzz_1e21_V_per_m2": -4.07, "asymmetry": 0.32, "isotope": "39K", "quadrupole_coupling_size_MHz": 5.94, "highest_NQR_line_MHz": 3.02}, "K8": {"Vzz_1e21_V_per_m2": -4.07, "asymmetry": 0.09, "isotope": "39K", "quadrupole_coupling_size_MHz": 5.93, "highest_NQR_line_MHz": 2.97}, "Mg1": {"Vzz_1e21_V_per_m2": -1.19, "asymmetry": 0.51, "Vzz_axis": "at 29° to its shortest bond (to O)", "isotope": "25Mg", "quadrupole_coupling_size_MHz": 5.72, "highest_NQR_line_MHz": 1.64}, "Mg2": {"Vzz_1e21_V_per_m2": -1.0, "asymmetry": 0.68, "Vzz_axis": "at 24° to its shortest bond (to O)", "isotope": "25Mg", "quadrupole_coupling_size_MHz": 4.84, "highest_NQR_line_MHz": 1.35}, "Mg3": {"Vzz_1e21_V_per_m2": -0.67, "asymmetry": 0.16, "Vzz_axis": "at 40° to its shortest bond (to O)", "isotope": "25Mg", "quadrupole_coupling_size_MHz": 3.23, "highest_NQR_line_MHz": 0.963}, "Mg4": {"Vzz_1e21_V_per_m2": 0.61, "asymmetry": 0.95, "Vzz_axis": "at 57° to its shortest bond (to O)", "isotope": "25Mg", "quadrupole_coupling_size_MHz": 2.96, "highest_NQR_line_MHz": 0.788}, "W1": {"Vzz_1e21_V_per_m2": 20.6, "asymmetry": 0.88}, "W2": {"Vzz_1e21_V_per_m2": 24.3, "asymmetry": 0.77}, "W3": {"Vzz_1e21_V_per_m2": -23.5, "asymmetry": 0.97}, "W4": {"Vzz_1e21_V_per_m2": -21.5, "asymmetry": 0.94}, "P1": {"Vzz_1e21_V_per_m2": -3.78, "asymmetry": 0.86}, "P2": {"Vzz_1e21_V_per_m2": 3.95, "asymmetry": 0.99}, "P3": {"Vzz_1e21_V_per_m2": 4.0, "asymmetry": 0.89}, "P4": {"Vzz_1e21_V_per_m2": -3.81, "asymmetry": 0.85}, "P5": {"Vzz_1e21_V_per_m2": 4.11, "asymmetry": 0.75}, "P6": {"Vzz_1e21_V_per_m2": 4.11, "asymmetry": 0.93}, "P7": {"Vzz_1e21_V_per_m2": 4.15, "asymmetry": 0.96}, "P8": {"Vzz_1e21_V_per_m2": 4.09, "asymmetry": 0.77}, "O1": {"Vzz_1e21_V_per_m2": 8.04, "asymmetry": 0.36, "isotope": "17O", "quadrupole_coupling_size_MHz": 4.98, "highest_NQR_line_MHz": 1.46}, "O2": {"Vzz_1e21_V_per_m2": 10.4, "asymmetry": 0.19, "isotope": "17O", "quadrupole_coupling_size_MHz": 6.43, "highest_NQR_line_MHz": 1.91}, "O3": {"Vzz_1e21_V_per_m2": 8.55, "asymmetry": 0.22, "isotope": "17O", "quadrupole_coupling_size_MHz": 5.29, "highest_NQR_line_MHz": 1.57}, "O4": {"Vzz_1e21_V_per_m2": 4.14, "asymmetry": 0.12, "isotope": "17O", "quadrupole_coupling_size_MHz": 2.56, "highest_NQR_line_MHz": 0.766}, "O5": {"Vzz_1e21_V_per_m2": 4.14, "asymmetry": 0.12, "isotope": "17O", "quadrupole_coupling_size_MHz": 2.56, "highest_NQR_line_MHz": 0.767}, "O6": {"Vzz_1e21_V_per_m2": 4.33, "asymmetry": 0.19, "isotope": "17O", "quadrupole_coupling_size_MHz": 2.68, "highest_NQR_line_MHz": 0.798}, "O7": {"Vzz_1e21_V_per_m2": 8.24, "asymmetry": 0.29, "isotope": "17O", "quadrupole_coupling_size_MHz": 5.1, "highest_NQR_line_MHz": 1.51}, "O8": {"Vzz_1e21_V_per_m2": 10.1, "asymmetry": 0.27, "isotope": "17O", "quadrupole_coupling_size_MHz": 6.24, "highest_NQR_line_MHz": 1.84}, "O9": {"Vzz_1e21_V_per_m2": 9.35, "asymmetry": 0.26, "isotope": "17O", "quadrupole_coupling_size_MHz": 5.79, "highest_NQR_line_MHz": 1.71}, "O10": {"Vzz_1e21_V_per_m2": 8.31, "asymmetry": 0.19, "isotope": "17O", "quadrupole_coupling_size_MHz": 5.15, "highest_NQR_line_MHz": 1.53}, "O11": {"Vzz_1e21_V_per_m2": 9.36, "asymmetry": 0.14, "isotope": "17O", "quadrupole_coupling_size_MHz": 5.8, "highest_NQR_line_MHz": 1.73}, "O12": {"Vzz_1e21_V_per_m2": 9.61, "asymmetry": 0.14, "isotope": "17O", "quadrupole_coupling_size_MHz": 5.95, "highest_NQR_line_MHz": 1.78}, "O13": {"Vzz_1e21_V_per_m2": 8.32, "asymmetry": 0.2, "isotope": "17O", "quadrupole_coupling_size_MHz": 5.15, "highest_NQR_line_MHz": 1.53}, "O14": {"Vzz_1e21_V_per_m2": 8.55, "asymmetry": 0.23, "isotope": "17O", "quadrupole_coupling_size_MHz": 5.29, "highest_NQR_line_MHz": 1.57}, "O15": {"Vzz_1e21_V_per_m2": 8.31, "asymmetry": 0.23, "isotope": "17O", "quadrupole_coupling_size_MHz": 5.15, "highest_NQR_line_MHz": 1.53}, "O16": {"Vzz_1e21_V_per_m2": 9.28, "asymmetry": 0.14, "isotope": "17O", "quadrupole_coupling_size_MHz": 5.75, "highest_NQR_line_MHz": 1.72}, "O17": {"Vzz_1e21_V_per_m2": 10.2, "asymmetry": 0.24, "isotope": "17O", "quadrupole_coupling_size_MHz": 6.31, "highest_NQR_line_MHz": 1.87}, "O18": {"Vzz_1e21_V_per_m2": 8.13, "asymmetry": 0.28, "isotope": "17O", "quadrupole_coupling_size_MHz": 5.03, "highest_NQR_line_MHz": 1.49}, "O19": {"Vzz_1e21_V_per_m2": 4.06, "asymmetry": 0.27, "isotope": "17O", "quadrupole_coupling_size_MHz": 2.51, "highest_NQR_line_MHz": 0.744}, "O20": {"Vzz_1e21_V_per_m2": 3.63, "asymmetry": 0.09, "isotope": "17O", "quadrupole_coupling_size_MHz": 2.24, "highest_NQR_line_MHz": 0.672}, "O21": {"Vzz_1e21_V_per_m2": 4.0, "asymmetry": 0.23, "isotope": "17O", "quadrupole_coupling_size_MHz": 2.48, "highest_NQR_line_MHz": 0.736}, "O22": {"Vzz_1e21_V_per_m2": 10.4, "asymmetry": 0.12, "isotope": "17O", "quadrupole_coupling_size_MHz": 6.45, "highest_NQR_line_MHz": 1.93}, "O23": {"Vzz_1e21_V_per_m2": 8.38, "asymmetry": 0.27, "isotope": "17O", "quadrupole_coupling_size_MHz": 5.19, "highest_NQR_line_MHz": 1.53}, "O24": {"Vzz_1e21_V_per_m2": 10.2, "asymmetry": 0.27, "isotope": "17O", "quadrupole_coupling_size_MHz": 6.29, "highest_NQR_line_MHz": 1.86}, "O25": {"Vzz_1e21_V_per_m2": 8.31, "asymmetry": 0.35, "isotope": "17O", "quadrupole_coupling_size_MHz": 5.14, "highest_NQR_line_MHz": 1.51}, "O26": {"Vzz_1e21_V_per_m2": 3.66, "asymmetry": 0.2, "isotope": "17O", "quadrupole_coupling_size_MHz": 2.26, "highest_NQR_line_MHz": 0.674}, "O27": {"Vzz_1e21_V_per_m2": 8.51, "asymmetry": 0.26, "isotope": "17O", "quadrupole_coupling_size_MHz": 5.27, "highest_NQR_line_MHz": 1.56}, "O28": {"Vzz_1e21_V_per_m2": 9.79, "asymmetry": 0.15, "isotope": "17O", "quadrupole_coupling_size_MHz": 6.06, "highest_NQR_line_MHz": 1.81}, "O29": {"Vzz_1e21_V_per_m2": 10.4, "asymmetry": 0.12, "isotope": "17O", "quadrupole_coupling_size_MHz": 6.44, "highest_NQR_line_MHz": 1.93}, "O30": {"Vzz_1e21_V_per_m2": 8.31, "asymmetry": 0.25, "isotope": "17O", "quadrupole_coupling_size_MHz": 5.14, "highest_NQR_line_MHz": 1.52}, "O31": {"Vzz_1e21_V_per_m2": 9.66, "asymmetry": 0.26, "isotope": "17O", "quadrupole_coupling_size_MHz": 5.98, "highest_NQR_line_MHz": 1.77}, "O32": {"Vzz_1e21_V_per_m2": 9.81, "asymmetry": 0.07, "isotope": "17O", "quadrupole_coupling_size_MHz": 6.07, "highest_NQR_line_MHz": 1.82}, "O33": {"Vzz_1e21_V_per_m2": 8.57, "asymmetry": 0.22, "isotope": "17O", "quadrupole_coupling_size_MHz": 5.3, "highest_NQR_line_MHz": 1.58}, "O34": {"Vzz_1e21_V_per_m2": 8.2, "asymmetry": 0.23, "isotope": "17O", "quadrupole_coupling_size_MHz": 5.08, "highest_NQR_line_MHz": 1.51}, "O35": {"Vzz_1e21_V_per_m2": 8.55, "asymmetry": 0.24, "isotope": "17O", "quadrupole_coupling_size_MHz": 5.29, "highest_NQR_line_MHz": 1.57}, "O36": {"Vzz_1e21_V_per_m2": 10.4, "asymmetry": 0.08, "isotope": "17O", "quadrupole_coupling_size_MHz": 6.42, "highest_NQR_line_MHz": 1.92}, "O37": {"Vzz_1e21_V_per_m2": 9.6, "asymmetry": 0.16, "isotope": "17O", "quadrupole_coupling_size_MHz": 5.94, "highest_NQR_line_MHz": 1.77}, "O38": {"Vzz_1e21_V_per_m2": 8.48, "asymmetry": 0.3, "isotope": "17O", "quadrupole_coupling_size_MHz": 5.25, "highest_NQR_line_MHz": 1.55}, "O39": {"Vzz_1e21_V_per_m2": 3.97, "asymmetry": 0.09, "isotope": "17O", "quadrupole_coupling_size_MHz": 2.46, "highest_NQR_line_MHz": 0.737}, "O40": {"Vzz_1e21_V_per_m2": 10.4, "asymmetry": 0.23, "isotope": "17O", "quadrupole_coupling_size_MHz": 6.42, "highest_NQR_line_MHz": 1.91}}}, "ground_state": {"method": "r²SCAN", "program": "dft", "energy_above_hull_meV_per_atom": 0, "magnetic_order": "none"}, "notes_on_the_results": {"notes": ["Where the asymmetry is near 1, Vzz's sign and axis say little."]}, "run_times": {"this_property": ["r²SCAN single point with electric field gradients (64 atoms, 48 k-points): 91 s on 16 vCPUs (Intel Xeon)."]}}